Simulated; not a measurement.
{"fragment": "Mo(C6H6)2", "formula": "MoC12H12", "abbreviations": {"C6H6": "benzene, C6H6"}, "face": "tetragonal MoSi₂(112)", "about": "Part of a network of reactions for the thermal atomic layer deposition of MoSi2 on itself. The slab was cut from the crystal at rev-vdW-DF2's lattice (a = 3.215, c = 7.867 Å), and is 8.3 Å thick, with its lowest 57% of atoms held and Si outermost. In rev-vdW-DF2 it had the lowest surface energy of 19 endings of 9 low-index faces that aren't polar, each in its smallest cell, at chemical potentials midway between those of the film's equilibria with its two neighbouring solids. In rev-vdW-DF2's tests of this slab with Cl, CO and an adatom, a finer k-mesh than the energies' moved an energy of adsorption by up to 0.02 eV (1.8%), a wider cell (where the site was the same) by 0.03 eV (2.3%), and more held layers by 0.09 eV (7.4%), where the percentages are of those energies' mean size. Its outer atoms shift off their symmetric places, in patterns that lie within 0.02 eV a cell of one another. The film is taken to be this form of the crystal, though it may grow in another, or be amorphous.", "method": "Plane-wave PAW DFT. rev-vdW-DF2 made the structures and vibrations, from starts that learned potentials proposed, and r²SCAN+rVV10, optB88-vdW and RPBE are single points on those structures. optB88-vdW is close kin to rev-vdW-DF2, so their agreement shows little, and RPBE has no dispersion, so it binds large fragments too weakly. A star marks what is adsorbed. Each fragment is alone in its cell on a clean face, where a film that grows is crowded and rough. Energies are electronic, with no zero-point energy unless they say so. The slab is Mo32Si80, with its lowest 64 atoms held, in a cell of 1.65 nm² by 27.5 Å, with a dipole correction. Its k-mesh is 2×2 shifted for structures and 2×2 shifted for energies, which are extrapolated from a Gaussian smearing of 0.2 eV. Each energy had a search for lower electronic states. rev-vdW-DF2's also tested for a magnet, and the other methods have spin only where it found one. Free molecules and solids were relaxed in rev-vdW-DF2 too, in cells and meshes of their own, and each method has one cutoff for them and the slab. Atoms count as bonded within 1.22 times the sum of their covalent radii plus 0.1 Å, and hollows of different stacking aren't told apart. Wavenumbers are with the slab held still, so by the reduced mass the stretch of a bond to one of its atoms is too low, by up to about half where that atom is much the lighter.", "search": "The learned potential PET-MAD relaxed 112 starts, which were made by bringing the free molecule down onto the face, so a form that lies behind a barrier isn't among them. It then tried 96 changes to the lowest. Another learned potential relaxed 144 more starts. DFT relaxed 4 of the proposed structures. Its metal stayed off the slab. ", "known_errors": ["Against 9 binding energies of H, O and small molecules on Ru, Rh and Ir, derived from measurements, the mean absolute error was 0.33 eV (29% of the mean size) in rev-vdW-DF2, 0.49 (43%) in r²SCAN+rVV10, 0.33 (29%) in optB88-vdW and 0.29 (25%) in RPBE. In rev-vdW-DF2, all of them were too strong. RPBE's error is mostly that of NH₃ and two alkanes, which it binds too weakly or not at all. In rev-vdW-DF2, 7 differences between them of over 0.2 eV (0.61 on average) were 25% off, and 100% had the right sign. So rev-vdW-DF2 missed our pass mark (0.2 eV and 25%, with differences under 50% off and 85% right in sign). Trends between faces are barely tested. No measured case had a halogen, a precursor or a large ligand, or was on Mo or a compound.", "In all 26 whole reactions that were checked against tabulated enthalpies (of metal halides, carbonyls and RuO₄), all four methods put the way from the gaseous precursor to the film too far uphill, by a mean 1.6 to 1.9 eV a molecule (47% to 57% of the mean size). Their spread doesn't show this error, and how it's shared among the steps is unknown.", "A random 75 early fragments were searched again, about three times as hard and from another seed. In rev-vdW-DF2 that found a state over 0.1 eV lower (3% of a mean formation energy) in 6 of them, by at most 0.8 eV. The larger ones among them had had about 50 to 65 starts on PET-MAD, where later ones have 112."], "adsorption_energy_eV": {"reaction": "Mo(C6H6)2(g) → Mo(C6H6)2*", "rev-vdW-DF2": -1.04, "r²SCAN+rVV10": -1.11, "optB88-vdW": -1.15, "RPBE": 0.18, "range": "1.33 eV, 153% of their mean size (0.11 eV without RPBE)", "signs": "differ, but only by RPBE's"}, "formation_energy_eV": {"reaction": "Mo(solid) + 12 CH4(g) → Mo(C6H6)2* + 18 H2(g)", "rev-vdW-DF2": 13.15, "r²SCAN+rVV10": 14.88, "optB88-vdW": 12.98, "RPBE": 16.0, "range": "3.02 eV, 21% of their mean size (1.90 eV without RPBE)", "signs": "agree"}, "desorption": {"about": "Whole, by detailed balance with an ideal gas, assuming that every collision sticks with no barrier, on 15 sites a nm². It may react sooner. The adsorbate's atoms vibrate harmonically on a rigid slab, with imaginary modes and those under 50 cm⁻¹ raised to that, which understates the entropy of what is loosely bound.", "°C": [200, 300, 400], "rev-vdW-DF2_zero_point_change_on_adsorbing_eV": 0.07, "free_energy_of_adsorption_at_10_Pa_eV": {"rev-vdW-DF2": [0.3, 0.56, 0.82], "r²SCAN+rVV10": [0.23, 0.49, 0.75], "optB88-vdW": [0.19, 0.45, 0.71]}, "log10_rate_constant_per_s": {"rev-vdW-DF2": [6.9, 8.6, 9.8], "r²SCAN+rVV10": [6.2, 8.0, 9.2], "optB88-vdW": [5.8, 7.7, 9.0], "range": [1.1, 0.9, 0.8]}, "unbound_at_this_structure_or_too_weakly_bound_for_a_rate_in": ["RPBE"]}, "in_rev-vdW-DF2": {"bonded": "no bond to the slab", "bonds_to_the_slab_Å": "none, and the nearest contact is 2.75 Å", "own_bonds_Å": {"Mo1–C2": 2.31, "Mo1–C4": 2.36, "C2–C4": 1.41, "Mo1–C6": 2.34, "C4–C6": 1.42, "Mo1–C8": 2.29, "C6–C8": 1.41, "Mo1–C10": 2.26, "C8–C10": 1.42, "Mo1–C12": 2.26, "C2–C12": 1.42, "C10–C12": 1.43, "Mo1–C14": 2.32, "Mo1–C16": 2.36, "C14–C16": 1.41, "Mo1–C18": 2.32, "C16–C18": 1.42, "Mo1–C20": 2.29, "C18–C20": 1.41, "Mo1–C22": 2.26, "C20–C22": 1.42, "Mo1–C24": 2.26, "C14–C24": 1.42, "C22–C24": 1.43}, "bader_charge_e": 0.36, "bader_charges_e": {"Mo1": 1.05, "C2": -0.11, "C4": -0.12, "C6": -0.11, "C8": -0.1, "C10": -0.12, "C12": -0.11, "C14": -0.1, "C16": -0.11, "C18": -0.12, "C20": -0.1, "C22": -0.11, "C24": -0.11}, "work_function_eV": {"clean": 4.59, "with_it": 3.21}, "largest_move_of_a_slab_atom_Å": 0.47, "wavenumbers_cm-1": "30 40 42 50 63 83 103 135 170 280 324 334 349 365 386 396 399 452 460 579 598 605 615 616 627 778 781 833 851 851 864 867 884 907 912 928 937 966 968 983 984 990 998 1004 1007 1111 1114 1120 1126 1127 1130 1305 1310 1378 1393 1413 1415 1419 1424 1454 1462 1497 1500 3040 3046 3059 3060 3078 3080 3083 3086 3092 3093 3097 3100", "poses_and_their_eV_above_it_on_the_structures_mesh": [["no bond to the slab", 0.0], ["no bond to the slab", 0.22], ["no bond to the slab", 0.25]], "structure_Å": "Mo1 0.00 0.00 3.57; C2 1.59 1.68 3.57; H3 2.64 1.62 3.27; C4 0.61 2.07 2.63; H5 0.92 2.31 1.61; C6 -0.77 2.13 2.98; H7 -1.51 2.40 2.23; C8 -1.17 1.83 4.30; H9 -2.22 1.87 4.58; C10 -0.18 1.48 5.27; H11 -0.48 1.23 6.28; C12 1.19 1.39 4.90; H13 1.93 1.08 5.64; C14 1.18 -1.99 3.42; H15 2.22 -2.14 3.15; C16 0.17 -2.06 2.43; H17 0.44 -2.26 1.40; C18 -1.19 -1.82 2.76; H19 -1.94 -1.81 1.97; C20 -1.57 -1.57 4.10; H21 -2.62 -1.41 4.36; C22 -0.56 -1.56 5.11; H23 -0.84 -1.34 6.15; C24 0.81 -1.74 4.77; H25 1.57 -1.69 5.55"}, "run_times": ["a search for a fragment's poses with the learned potential PET-MAD (137 atoms): 1,403 s on 16 vCPUs (AMD EPYC).", "relaxations with a learned potential, and not DFT (137 atoms): 26 s on one shared H100.", "rev-vdW-DF2 relaxation of a slab, 5 runs (112 to 137 atoms): 64 to 1,295 s each on 16 vCPUs (AMD EPYC).", "rev-vdW-DF2 single point on a slab, with a search for lower electronic states, 3 runs (112 to 137 atoms): 41 to 349 s each on 16 vCPUs (AMD EPYC).", "r²SCAN+rVV10 single point on a slab, with a search for lower electronic states, 2 runs (112 to 137 atoms): 120 to 176 s each on 16 vCPUs (AMD EPYC).", "optB88-vdW single point on a slab, with a search for lower electronic states, 2 runs (112 to 137 atoms): 40 to 67 s each on 16 vCPUs (AMD EPYC, Intel Xeon).", "RPBE single point on a slab, with a search for lower electronic states, 2 runs (112 to 137 atoms): 36 to 47 s each on 16 vCPUs (AMD EPYC).", "rev-vdW-DF2 force constants of an adsorbate by finite differences in the DFT code, 5 runs (137 atoms): 584 to 1,312 s each on 16 vCPUs (AMD EPYC)."]}